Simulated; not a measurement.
{"formula": "Nb12Bi3Sb", "space_group": "Pmmm", "property": "optical response and colour of a metal", "method": {"name": "r²SCAN", "program": "dft", "known_error": "In our tests on 21 metals, its reflectance near 633 nm missed the measured one by 4 percentage points in the median, but by 19 to 28 in copper, TiN and AuAl₂, and in an earlier test by 38 in VN."}, "notes": ["The spectrum is that of independent particles, without local fields or spin–orbit coupling. The free electrons' damping isn't calculated, but taken as 0.1 eV. The transitions between bands are smeared by 0.1 eV, and their lifetimes, which would smooth peaks and dips, are left out.", "A reflectance is a flat surface's at normal incidence, and the colour is that of its mirror reflection in daylight. They and ε are means over polarisations. The film is free-standing and has that mean ε, and the sunlight is AM1.5G. The sphere is far smaller than the wavelength, and a value for a range is a mean over photon energy.", "The lowest plasmon is taken as the first energy at which ε₁ rises through zero with an ε₂ under 2, or under 5 if that zero is sharp. The strongest peak of energy loss can lie far higher. Over 8 eV ε₁ often grazes zero, so the plasmon can be many eV wide, and another zero could have counted. Its energy hasn't been tested against measurement."], "structure": {"cell": {"a": 5.335, "b": 5.335, "c": 10.673}, "sites": [["Nb", "2m", 0, 0.2498, 0], ["Nb", "2n", 0, 0.2529, 0.5], ["Nb", "2s", 0.5, 0, 0.1253], ["Nb", "2s", 0.5, 0, 0.3767], ["Nb", "4x", 0.2518, 0.5, 0.2531], ["Bi", "1f", 0.5, 0.5, 0], ["Bi", "2q", 0, 0, 0.2503], ["Sb", "1h", 0.5, 0.5, 0.5]], "relaxed_in": "r²SCAN", "starting_structure": "a guess, made by putting other elements into another crystal's structure, and relaxing or resizing it with learned potentials"}, "values": {"unscreened_plasma_energy_of_free_electrons_eV": 2.1, "polarisation_of_plasmon_and_onset": "none, as they are those of the mean ε", "lowest_plasmon_eV": 19.73, "interband_onset_eV": null, "reflectance_percent": {"450 nm": 55, "550 nm": 59, "633 nm": 57, "650 nm": 57}, "permittivity_at_633_nm": {"ε1": 6.8, "ε2": 29}, "interband_ε2": {"0.5 eV": 95, "0.75 eV": 56, "1 eV": 41, "1.25 eV": 36, "1.5 eV": 39, "2 eV": 30, "3 eV": 23, "5 eV": 9.4}, "colour_CIELAB": {"L*": 81, "a*": -3, "b*": 2, "C*": 3}, "sunlight_absorbed_by_an_opaque_piece_percent": 40, "daylight_through_a_10_nm_film_percent": 14, "width_of_hyperbolic_range_eV": 0.0, "absorption_of_a_small_sphere_in_water_um2_per_um3": {"400 to 700 nm": 9.8, "700 to 1350 nm": 3.6}, "mean_interband_ε2_from_800_to_2500_nm": 48}, "ground_state": {"method": "r²SCAN", "program": "dft", "energy_above_hull_meV_per_atom": 1, "magnetic_order": "none"}, "notes_on_the_results": {"notes": ["The free electrons' plasma energy is 2.10 eV (2.1 along a, 2.1 along b and 2.2 along c). The mean ε₁ first rises through zero at 0.18 eV, but with an ε₂ of 258 that is too damped to count as a plasmon. The lowest zero that is sharp, or has little loss, is the plasmon at 19.73 eV.", "The mean ε₂ of the transitions between bands is already over 1 at 0.3 eV, the lowest energy that is looked at, so no onset is given. A clear window, in which it stays under 1 just above the plasmon, is looked for only where the plasmon lies under 5 eV.", "The absorption of a small sphere of it in water has no strong, clear peak between 0.5 and 5 eV, but rises to 57 μm² per μm³ by 5 eV. The sphere's plasmon needs ε₁ near −3.5 and a small ε₂."]}, "run_times": {"this_property": ["r²SCAN single point with independent-particle optics (16 atoms, 196 k-points, 98-point k-mesh for the optics, 258 bands, k·p interpolation between the k-points): 6.2 min on 4 vCPUs (AMD EPYC)."]}}